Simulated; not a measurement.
{"formula": "Bi3SbSe3", "space_group": "P2_1/m", "property": "surface energy and band edges", "of": {"face": "(1 0 -1)", "termination": "Bi, with Sb at 1.53 Å beneath it as cut"}, "method": {"name": "r²SCAN+rVV10 on a slab, with HSE06 for the band edges that are marked so", "program": "dft", "known_error": "In our tests on ten faces, ionisation energies were on average 0.4 eV off in HSE06 and 0.8 in r²SCAN, and up to 1.1 and 1.7 too low (MgO), and seven faces' affinities 0.3 and 0.4 eV off on average, and up to 0.9 and 1.2; the surface energy is untested."}, "notes": ["The cut breaks 6.4 Bi–Se (3.15 Å) and 3.2 Bi–Sb (3.23 Å) bonds per nm², for the two new faces together.", "The slab is bare and stoichiometric. A learned potential (PET-OMat) chose its cut and starting positions, from which r²SCAN+rVV10 relaxed it, with its middle held. A reconstruction may have been missed.", "The remaining notes are on the crystal's structure and ground state.", "Without spin–orbit coupling, the gap in r²SCAN+rVV10 of a compound of Pb, Bi or Po can be far wider than the real one, as it is in PbTe and Bi₂Te₃.", "With spin–orbit coupling a gap in r²SCAN+rVV10 is usually too narrow, so it needn't be nearer the real one than the gap without."], "caution": "Some of these results are doubtful; see the notes after them.", "structure": {"cell": {"a": 8.706, "b": 4.248, "c": 12.115, "beta": 91.63}, "sites": [["Bi", "2e", 0.0985, 0.25, 0.1468], ["Bi", "2e", 0.617, 0.25, 0.1476], ["Bi", "2e", 0.641, 0.25, 0.6222], ["Sb", "2e", 0.6247, 0.25, 0.881], ["Se", "2e", 0.1191, 0.25, 0.876], ["Se", "2e", 0.1266, 0.25, 0.3716], ["Se", "2e", 0.6016, 0.25, 0.3794]], "relaxed_in": "r²SCAN+rVV10", "starting_structure": "a calculated one from the Alexandria database", "slab": {"atoms": 42, "thickness_A": 21.5, "surface_cell": {"a": 4.25, "b": 14.72, "gamma": 90.0}}}, "values": {"surface_energy_J_per_m2": 0.26, "ionisation_energy_eV": 4.91, "electron_affinity_eV": 4.36, "ionisation_energy_hse06_eV": 4.97, "electron_affinity_hse06_eV": 4.28, "gap_at_face_eV": 0.55, "tensile_surface_stress_averaged_over_directions_N_per_m": 0.4, "outer_atoms_move_out_from_slab_middle_A": {"Bi": -0.13}}, "ground_state": {"method": "r²SCAN+rVV10", "program": "dft", "energy_above_hull_meV_per_atom": 80, "magnetic_order": "none"}, "notes_on_the_results": {"notes": ["The values leave out spin–orbit coupling, which takes the crystal's gap from 0.55 to 0.00 eV, and can move both band edges. If it inverts the bands, the real face may have states that cross the gap."]}, "run_times": {"this_property": ["The learned potential PET-OMat, first guess at the structure, which DFT may not use (14 atoms): 11 s on 4 vCPUs (Intel Xeon).", "The learned potential PET-OMat, screening and relaxations of candidate slabs, 3 runs (at most 128 atoms): from 59 s (1 face) to 5.0 min (14 faces) on 16 vCPUs, summing to 7.0 min.", "r²SCAN+rVV10 relaxation in a fixed cell, 2 runs (cell with vacuum): 22 s (14 atoms, 18 k-points, 7 steps) and 3.2 min (28 atoms, 12 k-points, 8 steps) on 4 vCPUs.", "r²SCAN+rVV10 relaxation in a fixed cell, 5 runs (cell with vacuum): from 28 s (14 atoms, 18 k-points, 13 steps) to 1.9 min (28 atoms, 12 k-points, 12 steps) on 16 vCPUs (Intel Xeon), summing to 6.3 min.", "r²SCAN+rVV10 single point, 6 runs: from 11 s (14 atoms, 8 k-points, cell with vacuum) to 68 s (28 atoms, 14 k-points, cell with vacuum) on 4 vCPUs (Intel Xeon), summing to 3.2 min.", "r²SCAN+rVV10 single point, 7 runs: from 15 s (14 atoms, 28 k-points, cell with vacuum) to 57 s (42 atoms, 14 k-points, cell with vacuum) on 16 vCPUs (Intel Xeon), summing to 3.6 min.", "r²SCAN+rVV10 single point with band energies, 3 runs (cell with vacuum): from 42 s (28 atoms, 28 k-points, bands at 26 k-points) to 81 s (42 atoms, 14 k-points, bands at 21 k-points) on 16 vCPUs (Intel Xeon), summing to 2.9 min.", "r²SCAN+rVV10 single point with band energies, 2 runs (14 atoms, 48 k-points, bands at 1 k-point): 22 to 23 s each on 4 vCPUs (Intel Xeon).", "HSE06 single point with band energies (14 atoms, 48 k-points, bands at 7 k-points): 56 s on 32 vCPUs (Intel Xeon).", "HSE06 single point, 3 runs (8 k-points, cell with vacuum): from 31 s (14 atoms) to 2.7 min (28 atoms) on 16 vCPUs, summing to 4.2 min.", "Together these used 7.4 vCPU-hours.", "These runs were for 4 cuts of its faces together."]}}